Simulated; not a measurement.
{"formula": "Ti5VCo4", "space_group": "P4/mmm", "property": "orbital make-up of the electronic states", "method": {"name": "r²SCAN, with Löwdin's projections of the states", "program": "our DFT code", "known_error": "In our tests on 61 crystals, our DFT code and VASP agreed within 0.05 eV on a centre and 1 point on a share nine times in ten, but another choice of orbitals often changes a share by 10 to 60% of itself, and typically moves a centre by 0.1 eV, or by 0.3 for an early metal's d and 0.7 for a metal's p."}, "notes": ["Our DFT code projects the states on free atoms' orbitals, made orthogonal by Löwdin's method, and our own script averages over energy, so counts and shares are approximate.", "A shell's centre is the mean energy of the middle 80% of its filled states, over all its element's atoms, and its marks are the means around their 10% and 90% points. Its count includes its share of the bonds, so a formally empty shell has one too.", "Energies are from the Fermi level, and states are counted down to −12 eV, or −17 for Ti 3d and V 3d. A shell may have gaps between its marks, so its centre is a mean and needn't be a level. Weight in a distant band can pull a mark far out, and the centre too.", "Densities of states are of both spins, and are converged to about 5%, except beside narrow peaks and in dips. Those at the Fermi level are averaged over about 0.1 eV, so beside a steep edge they take in its tail.", "The rest of the states lies in shells that aren't named, such as most elements' outer s, or in no orbital, as between the atoms. Most metals' empty p shells aren't projected on, so their neighbours' counts and shares take in part of that weight.", "The remaining notes are on the crystal's structure and ground state.", "r²SCAN puts the magnetic metals Cr, Fe and Co too low in energy beside many of their compounds, so one that has been made can seem unstable, most of all where that element is among its competing phases.", "r²SCAN can give a metal moments that are too large, or that the real one lacks, and can choose the wrong order."], "values": {"filled_shells": {"Ti 3d": {"electrons_per_atom": 3.0, "centre_eV": -2.06, "lower_mark_eV": -4.0, "upper_mark_eV": -0.4}, "V 3d": {"electrons_per_atom": 4.0, "centre_eV": -1.2, "lower_mark_eV": -2.7, "upper_mark_eV": -0.2}, "Co 3d": {"electrons_per_atom": 7.8, "centre_eV": -2.56, "lower_mark_eV": -3.9, "upper_mark_eV": -1.4}}, "states_at_the_fermi_level_per_eV_per_atom": 0.7, "mean_states_per_eV_per_atom_in_ranges_from_the_fermi_level": {"−1.5 to 0 eV": 0.94, "−0.3 to 0 eV": 0.76, "0 to 0.3 eV": 0.68, "0 to 1.5 eV": 1.22}, "shares_at_the_fermi_level_percent": {"Ti 3d": 55, "V 3d": 18, "Co 3d": 11, "the rest": 15}, "states_at_the_fermi_level_per_eV_per_atom_of_its_element": {"Ti 3d": 0.76, "V 3d": 1.28, "Co 3d": 0.2}}, "structure": {"cell": {"a": 3.003, "c": 15.202}, "sites": [["Ti", "1a", 0, 0, 0], ["Ti", "2g", 0, 0, 0.1959], ["Ti", "2g", 0, 0, 0.3925], ["V", "1d", 0.5, 0.5, 0.5], ["Co", "2h", 0.5, 0.5, 0.098], ["Co", "2h", 0.5, 0.5, 0.291]], "relaxed_in": "r²SCAN", "starting_structure": "a calculated one from the Alexandria database"}, "ground_state": {"method": "r²SCAN", "program": "our DFT code", "energy_above_hull_meV_per_atom": 18, "magnetic_order": "ferrimagnetic"}, "notes_on_the_results": {"notes": ["Within 1.5 eV of the Fermi level the density of states, per eV and atom and averaged over about 0.1 eV, is highest (2.32) at +1.20 eV. Within 1.5 eV of the Fermi level it is lowest (0.65) at −0.85 eV."]}, "run_times": {"this_property": ["Our DFT code, r²SCAN single point with density of states (10 atoms, 432 k-points, 2,420-point k-mesh for the density of states, spin-polarised): 48 s on 16 vCPUs (AMD EPYC)."]}}